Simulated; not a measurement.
{"formula": "Cr2MoO8", "space_group": "Cm", "property": "orbital make-up of the electronic states", "method": {"name": "r²SCAN+U+rVV10 (U = 1 eV on Cr and 2.7 eV on Mo), with Löwdin's projections of the states", "program": "our DFT code", "known_error": "In our tests on eleven compounds of Cr to Ni, VASP's U, which acts on other orbitals than our DFT code's, gave the d states 1 to 9 points more of the valence edge, in one made the lowest empty state another band's, and moved the d states' centre up by up to 0.4 eV and the anion's p down by up to 0.6 in the five where those were compared, while another choice of orbitals often changes a share by 10 to 60% of itself."}, "notes": ["Our DFT code projects the states on free atoms' orbitals, made orthogonal by Löwdin's method, and our own script averages over energy, so counts and shares are approximate.", "A shell's centre is the mean energy of the middle 80% of its filled states, over all its element's atoms, and its marks are the means around their 10% and 90% points. Its count includes its share of the bonds, so a formally empty shell has one too.", "What a shell has below the lowest energy that is counted, as in the 2s bands of N, O and F, is left out, so its count can be short.", "Energies are from the valence-band top, and states are counted down to −12 eV. A shell may have gaps between its marks, so its centre is a mean and needn't be a level. Weight in a distant band can pull a mark far out, and the centre too.", "The U lowers the filled states of the shell that it acts on and raises the empty ones, so these figures depend on its size.", "The shares of the highest filled and the lowest empty state are means over any states that are degenerate with them. Those within 0.3 eV can differ, since a flatter band nearby can outweigh that state.", "The rest of the states lies in shells that aren't named, such as most elements' outer s, or in no orbital, as between the atoms. Most metals' empty p shells aren't projected on, so their neighbours' counts and shares take in part of that weight.", "The remaining notes are on the crystal's structure and ground state.", "In our tests on oxides, the gap in r²SCAN with a U missed measured ones by 0.5 eV on average, and was about as often too wide as too narrow.", "r²SCAN+U+rVV10 can choose the wrong magnetic order, or give one to a crystal that really has none."], "caution": "The crystal's structure or ground state is in some doubt; see the notes after the results.", "structure": {"cell": {"a": 18.214, "b": 3.637, "c": 4.377, "beta": 91.38}, "sites": [["Cr", "2a", 0, 0, 0], ["Cr", "2a", 0.3846, 0, 0.753], ["Mo", "2a", 0.1914, 0, 0.7926], ["O", "2a", 0.0028, 0, 0.3536], ["O", "2a", 0.0897, 0, 0.8667], ["O", "2a", 0.1907, 0, 0.407], ["O", "2a", 0.294, 0, 0.8784], ["O", "2a", 0.3827, 0, 0.3996], ["O", "2a", 0.4835, 0, 0.8944], ["O", "2a", 0.6919, 0, 0.9004], ["O", "2a", 0.901, 0, 0.8605]], "relaxed_in": "r²SCAN+U+rVV10 (U = 1 eV on Cr and 2.7 eV on Mo)", "starting_structure": "a calculated one from the Alexandria database"}, "values": {"filled_shells": {"Cr 3d": {"electrons_per_atom": 3.9, "centre_eV": -4.25, "lower_mark_eV": -6.1, "upper_mark_eV": -1.0}, "Mo 4d": {"electrons_per_atom": 3.3, "centre_eV": -4.79, "lower_mark_eV": -6.3, "upper_mark_eV": -2.8}, "O 2p": {"electrons_per_atom": 4.7, "centre_eV": -3.42, "lower_mark_eV": -5.8, "upper_mark_eV": -1.3}}, "shares_within_0.3_eV_of_the_valence_band_top_percent": {"O 2p": 58, "Cr 3d": 36, "Mo 4d": 3, "the rest": 3}, "shares_within_0.3_eV_of_the_conduction_band_bottom_percent": {"Cr 3d": 55, "O 2p": 37, "Mo 4d": 1, "the rest": 7}, "shares_of_the_highest_filled_state_percent": {"O 2p": 63, "Cr 3d": 34, "the rest": 4}, "shares_of_the_lowest_empty_state_percent": {"Cr 3d": 61, "O 2p": 32, "Mo 4d": 1, "the rest": 6}}, "ground_state": {"method": "r²SCAN+U+rVV10", "program": "our DFT code", "energy_above_hull_meV_per_atom": 97, "magnetic_order": "antiferromagnetic"}, "notes_on_the_results": {"notes": ["The remaining notes are on the crystal's structure and ground state.", "The electrons with a U may settle in several states, and this is the lowest that a search found in this cell."]}, "run_times": {"this_property": ["Our DFT code, r²SCAN+U+rVV10 single point with density of states (22 atoms, 126 k-points, 585-point k-mesh for the density of states, spin-polarised): 3.8 min on 16 vCPUs (AMD EPYC)."]}}